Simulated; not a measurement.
{"formula": "Ca2FeRhO6", "space_group": "P-1", "property": "magnetic ground state among collinear orders", "method": {"name": "r²SCAN+U (U = 2.5 eV on Fe)", "program": "dft", "known_error": "On oxides and halides with a U in our tests, it told rightly whether a magnet has a net moment or is an antiferromagnet in 158 of 184, missed measured ordered moments by 0.3 μB on average, and gave an order to 10 of 11 that really have none. Its competing phases and elements may have used any of our builds. Put on one zero, their energies agreed within 0.13 meV per atom in nine of ten, but about one magnetic run in fifty ended in another state."}, "notes": ["The moments are spins alone, and a site's is that within a sphere whose radius is about 0.4 of its atom's shortest bond. That holds only a third to three quarters of a 4d or 5d ion's spin.", "A label such as Fe2 counts that element's sites, in the structure's order.", "The crystal's structure is within 0.1 Å of space group C2/m."], "caution": "Some of these results are doubtful; see the notes after them.", "values": {"magnetic_order": "ferrimagnetic", "kind_of_order_is_decided_in_this_method": true, "net_moment_μB_per_formula_unit": 2.0, "magnetisation_T": 0.21, "site_moments_μB": {"Fe2": 3.88, "Fe1": -3.86, "Rh": 0.88, "O1": 0.07, "O6": 0.2, "O3": 0.08, "O4": 0.22, "O5": 0.06, "O2": 0.21}, "spin_polarisation_at_fermi_level_percent": -100, "whole_band_gap_of_the_insulating_spin_eV": 1.71, "list_of_orders": [{"order": "the ground state's order (spins opposed in half of the Fe–Rh pairs at 3.84 Å, all of the Fe–Fe pairs at 5.39 Å and none of the Rh–Rh pairs at 5.39 Å)", "energy_meV_per_magnetic_atom": -2.1}, {"order": "parallel spins", "energy_meV_per_magnetic_atom": 0}, {"order": "spins opposed in 1/6 of the Fe–Rh pairs at 3.84 Å, 1/3 of the Fe–Fe pairs at 5.39 Å and 1/3 of the Rh–Rh pairs at 5.39 Å", "energy_meV_per_magnetic_atom": 7.4}, {"order": "Fe opposed to Rh (spins opposed in all of the Fe–Rh pairs at 3.84 Å, none of the Fe–Fe pairs at 5.39 Å and none of the Rh–Rh pairs at 5.39 Å)", "energy_meV_per_magnetic_atom": 42}]}, "structure": {"cell": {"a": 5.399, "b": 5.42, "c": 9.364, "alpha": 73.5, "beta": 73.66, "gamma": 60.81}, "sites": [["Ca", "2i", 0.1367, 0.1129, 0.6223], ["Ca", "2i", 0.3582, 0.3921, 0.8727], ["Fe", "1a", 0, 0, 0], ["Fe", "1h", 0.5, 0.5, 0.5], ["Rh", "2i", 0.2526, 0.2489, 0.2485], ["O", "2i", 0.1076, 0.5921, 0.0958], ["O", "2i", 0.143, 0.6511, 0.6496], ["O", "2i", 0.2262, 0.0293, 0.1249], ["O", "2i", 0.2864, 0.4618, 0.3723], ["O", "2i", 0.3431, 0.8536, 0.8446], ["O", "2i", 0.3968, 0.9018, 0.3992]], "relaxed_in": "r²SCAN+U (U = 2.5 eV on Fe)", "starting_structure": "a calculated one from the Alexandria database"}, "ground_state": {"method": "r²SCAN+U", "program": "dft", "energy_above_hull_meV_per_atom": 26}, "notes_on_the_results": {"notes": ["By their coarse meshes of k-points, the list's energies can be several meV off.", "The polarisation is averaged over about 0.1 eV, and is negative since it favours the minority spin.", "The crystal's relaxation began in space group R-3 with 10 atoms in the primitive cell, and didn't keep that symmetry.", "Another structure of this formula, one from Alexandria in space group P2_1/c, lies 19 meV per atom below the crystal.", "Spins are opposed in all of the Fe1–Rh pairs at 3.80 Å and in none of the Fe2–Rh pairs at 3.81 Å. The pairs that O bridges at over 140° are Fe–O–Rh at 3.81 Å (149 to 151°), half opposed; Fe–O–Rh at 3.84 Å (154°), all opposed; and Fe–O–Rh at 3.86 Å (156 to 159°), 1/3 opposed.", "This is the lowest state found from 13 collinear starts. The list's distances and energies, per Fe or Rh atom, are from rougher runs with fewer k-points, on the structure to which parallel spins first relaxed. With the two compared states relaxed and with the full k-points, this state lies 10.3 meV per Fe or Rh atom below parallel spins. The list leaves out further states, from +11.0 up.", "Parallel spins gain 12.9 meV per Fe or Rh atom on leaving the crystal's symmetry, under which the electrons share a degenerate level's orbitals equally. That comes from filling some of those orbitals rather than others, together with the distortion, and mostly from the filling if the atoms hardly move. The comparison of the orders allows for it.", "The electrons with a U may settle in several states, and this is the lowest that a search found in this cell.", "It is a half-metal, with its gap in the majority spin.", "The crystal comes out as a metal with its U, which suits insulators: a U favours moments, and an order of charges or orbitals that would open a gap can be missed.", "The ground state leaves out spin–orbit coupling, which is strong on Rh, and can change or remove the moments, and with them the order and any gap."]}}